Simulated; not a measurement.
{"formula": "Ag2PdSnF8", "space_group": "P-1", "property": "electric field gradients and quadrupole couplings", "method": {"name": "r²SCAN", "program": "dft", "known_error": "In our tests on 74 crystals, 83 quadrupole couplings of various elements lay typically 10% from the measured ones, and within 25% four times in five, though small ones can be far off."}, "notes": ["The gradients are for atoms at rest. Vzz is the tensor's principal value of largest size. A site's number counts its element's sites in the structure's order.", "Spin–orbit coupling is left out, which can move the gradients at and beside Sn. In our tests it moved some heavy elements' by next to nothing, and Bi's in Bi₂Se₃ by over half.", "The remaining notes are on the crystal's structure and ground state.", "r²SCAN puts Cu's and Ag's filled d levels too high, so such a compound's gap is typically 1 to 2 eV too narrow, and can close."], "caution": "Some of these results are doubtful; see the notes after them.", "structure": {"cell": {"a": 4.857, "b": 5.251, "c": 7.202, "alpha": 84.71, "beta": 87.82, "gamma": 85.19}, "sites": [["Ag", "2i", 0.4342, 0.5109, 0.7518], ["Pd", "1a", 0, 0, 0], ["Sn", "1b", 0, 0, 0.5], ["F", "2i", 0.1357, 0.1256, 0.7376], ["F", "2i", 0.1197, 0.2972, 0.3445], ["F", "2i", 0.3076, 0.7352, 1.0121], ["F", "2i", 0.3519, 0.7965, 0.461]], "relaxed_in": "r²SCAN", "starting_structure": "a calculated one from the Alexandria database"}, "values": {"sites": {"Ag": {"Vzz_1e21_V_per_m2": 3.16, "asymmetry": 0.72, "Vzz_axis": "at 84° to its shortest bond (to F)"}, "Pd": {"Vzz_1e21_V_per_m2": null}, "Sn": {"Vzz_1e21_V_per_m2": 13.0, "asymmetry": 0.38}, "F1": {"Vzz_1e21_V_per_m2": 12.2, "asymmetry": 0.8}, "F2": {"Vzz_1e21_V_per_m2": 12.3, "asymmetry": 0.17}, "F3": {"Vzz_1e21_V_per_m2": 16.1, "asymmetry": 0.39}, "F4": {"Vzz_1e21_V_per_m2": 12.1, "asymmetry": 0.31}}}, "ground_state": {"method": "r²SCAN", "program": "dft", "energy_above_hull_meV_per_atom": 48, "magnetic_order": "none"}, "notes_on_the_results": {"notes": ["In 10²¹ V/m², Vzz comes out as −30.5 (asymmetry 0.10) at Pd. That isn't given as a value, since it's what is left of large parts that cancel, on which our codes have disagreed.", "By Löwdin's projections, Ag's d orbitals hold 9.95 electrons, and dxy + dx²−y² − (dxz + dyz)/2 − dz² is −0.01, with z along the axis of Vzz. These counts move charge from anions to cations, so they compare only between sites with like neighbours, and to about 0.03 electron. A positive imbalance makes Vzz more positive, but uneven p orbitals, which aren't counted, often outweigh it.", "Where the asymmetry is near 1, Vzz's sign and axis say little."]}, "run_times": {"this_property": ["r²SCAN single point with electric field gradients (12 atoms, 224 k-points): 10 s on 16 vCPUs (AMD EPYC).", "r²SCAN single point (12 atoms, 224 k-points): 12 s on 16 vCPUs (AMD EPYC).", "Together these used 5.9 vCPU-minutes."]}}